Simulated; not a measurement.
{"formula": "MgNiF6", "space_group": "R-3", "property": "dielectric response", "method": {"name": "r²SCAN+U (U = 2.4 eV on Ni) perturbation theory, at 0 K", "program": "dft", "known_error": "In our tests against measurements, in r²SCAN without a U, electronic permittivities under 5, in transition metals' compounds, were typically 10% off (4 crystals), and static ones under 20 were 4% off (85, mostly measured at room temperature)."}, "notes": ["The indices and the reflectance, at normal incidence, hold well below the gap and above the vibrations, and the polarisability is by Clausius and Mossotti's relation. A single permittivity is a mean over directions, and the single index and the reflectance follow from the mean electronic permittivity. The principal indices are listed lowest first, and the birefringence is their spread.", "Tensors have x along a and y in the plane of a and b, and a Born tensor is that of the atom at its site's listed position, with a row for each direction of the field.", "The listed frequencies are harmonic, at Γ and transverse, with each degenerate set given once. Stability away from Γ wasn't calculated.", "The remaining notes are on the crystal's structure and ground state.", "In a compound of low-spin Fe, Co or Ni without moments, the gap in r²SCAN+U can be too wide as well as too narrow."], "structure": {"cell": {"a": 4.831, "c": 13.021}, "sites": [["Mg", "3a", 0, 0, 0], ["Ni", "3b", 0, 0, 0.5], ["F", "18f", 0.0193, 0.3086, 0.5789]], "relaxed_in": "r²SCAN+U (U = 2.4 eV on Ni)", "starting_structure": "a calculated one from the Materials Project"}, "values": {"static_permittivity": 5.34, "electronic_permittivity": 2.93, "ionic_permittivity": 2.41, "refractive_index": 1.71, "principal_refractive_indices": [1.697, 1.697, 1.74], "birefringence": 0.043, "reflectance_below_the_gap": 0.069, "electronic_polarisability_Å3_per_formula_unit": 8.2, "static_permittivity_tensor": [[5.07, 0, 0], [0, 5.07, 0], [0, 0, 5.87]], "electronic_permittivity_tensor": [[2.88, 0, 0], [0, 2.88, 0], [0, 0, 3.03]], "born_charges_e": [{"site": "Mg", "mean": 2.56, "tensor": [[2.44, -0.65, 0], [0.65, 2.44, 0], [0, 0, 2.8]]}, {"site": "Ni", "mean": 2.54, "tensor": [[2.55, 0.08, 0], [-0.08, 2.55, 0], [0, 0, 2.53]]}, {"site": "F", "mean": -0.85, "tensor": [[-0.5, 0.25, 0.17], [0.06, -1.17, -0.63], [0.06, -0.63, -0.89]]}], "infrared_active_frequencies_cm-1": [230, 243, 301, 329, 394, 414, 643, 646], "permittivity_that_each_adds": [0.22, 0.41, 0.6, 0.13, 0.23, 0.27, 0.36, 0.19], "other_optical_frequencies_cm-1": [151, 212, 318, 331, 554, 619], "highest_polar_longitudinal_frequency_cm-1": 715}, "ground_state": {"method": "r²SCAN+U", "program": "dft", "energy_above_hull_meV_per_atom": 0, "magnetic_order": "none"}, "notes_on_the_results": {"notes": ["Of the 2.41 that the ions add to the mean permittivity, 0.60 comes from the vibration at 301 cm⁻¹ (kinetic energy 51% Mg, 38% F and 11% Ni), 0.41 from that at 243 cm⁻¹ (60% F and 40% Mg) and 0.36 from that at 643 cm⁻¹ (59% F and 41% Ni). The lowest vibration that adds 0.1 or more is at 230 cm⁻¹ (87% F and 13% Mg), and adds 0.22. The polar vibrations' mean frequency, weighted by what each adds and taken over inverse squares, is 321 cm⁻¹.", "The lowest optical vibration's kinetic energy is 100% F, and the highest one's 57% F and 43% Ni.", "The structure's symmetry forbids piezoelectricity."]}, "run_times": {"this_property": ["r²SCAN+U DFPT Γ-point phonons, permittivity and Born charges with their ground state (8 atoms, 196 k-points, further k-points of its own for the field's response): 21 s on 16 vCPUs (AMD EPYC)."]}}